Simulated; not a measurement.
{"formula": "AgSb2", "space_group": "P2_1/c", "property": "electric field gradients and quadrupole couplings", "method": {"name": "r²SCAN+rVV10", "program": "dft", "known_error": "In our tests on 74 crystals, 83 quadrupole couplings of various elements lay typically 10% from the measured ones, and within 25% four times in five, though small ones can be far off."}, "notes": ["The gradients are for atoms at rest. Vzz is the tensor's principal value of largest size. A coupling is the size of eQVzz/h, for the isotope's tabulated quadrupole moment Q (Stone, IAEA, INDC(NDS)-0833, 2021). A site's number counts its element's sites in the structure's order.", "Spin–orbit coupling is left out, which can move the gradients at and beside Sb. In our tests it moved some heavy elements' by next to nothing, and Bi's in Bi₂Se₃ by over half.", "The remaining notes are on the crystal's structure and ground state.", "Without spin–orbit coupling, a narrow gap in r²SCAN+rVV10 of a compound of Sb, Te, Hg or Tl can be too wide as well as too narrow."], "caution": "Some of these results are doubtful; see the notes after them.", "values": {"sites": {"Ag": {"Vzz_1e21_V_per_m2": -5.99, "asymmetry": 0.87}, "Sb1": {"Vzz_1e21_V_per_m2": -29.3, "asymmetry": 0.44, "Vzz_axis": "towards a neighbouring Ag", "isotope": "121Sb", "quadrupole_coupling_size_MHz": 385, "highest_NQR_line_MHz": 111}, "Sb2": {"Vzz_1e21_V_per_m2": -18.6, "asymmetry": 0.26, "Vzz_axis": "towards a neighbouring Ag", "isotope": "121Sb", "quadrupole_coupling_size_MHz": 245, "highest_NQR_line_MHz": 72.5}}}, "structure": {"cell": {"a": 6.897, "b": 5.956, "c": 9.234, "beta": 112.36}, "sites": [["Ag", "4e", 0.1472, -0.0005, 0.4298], ["Sb", "4e", 0.2203, 0.2164, 0.1953], ["Sb", "4e", 0.3973, 0.6355, 0.575]], "relaxed_in": "r²SCAN+rVV10", "starting_structure": "a guess, made by putting other elements into another crystal's structure, and relaxing or resizing it with learned potentials"}, "ground_state": {"method": "r²SCAN+rVV10", "program": "dft", "energy_above_hull_meV_per_atom": 90, "magnetic_order": "none"}, "notes_on_the_results": {"notes": ["By Löwdin's projections, Sb1's p orbital along the axis of Vzz holds 1.49 electrons, and the two across it 1.05 each on average; Sb2's p orbital along the axis of Vzz holds 1.27 electrons, and the two across it 0.99 each on average. These counts move charge from anions to cations, so they compare only between sites with like neighbours, and to about 0.03 electron. In our tests such counts followed large changes of a gradient, but not always those of about 10%.", "Where the asymmetry is near 1, Vzz's sign and axis say little.", "The remaining notes are on the crystal's structure and ground state.", "Learned potentials relaxed some other structures of this formula and put them higher, and DFT didn't calculate them, so one may still be lower."]}, "run_times": {"this_property": ["r²SCAN+rVV10 single point with electric field gradients (12 atoms, 120 k-points): 16 s on 16 vCPUs (Intel Xeon).", "r²SCAN+rVV10 single point (12 atoms, 120 k-points): 15 s on 16 vCPUs (Intel Xeon).", "Together these used 8.3 vCPU-minutes."]}}